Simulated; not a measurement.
{"formula": "ZnInF3", "space_group": "Cmcm", "property": "lattice thermal conductivity", "of": {"temperature_K": 300}, "method": {"name": "harmonic phonons by finite displacements in r²SCAN+rVV10", "program": "Our DFT code for the forces and phonopy 4.13 for the interpolation, with our own scripts for the force constants and sums", "known_error": "In our tests of r²SCAN, 11 of 136 crystals with a measured structure had an imaginary mode, and in 7 crystals whose lowest mode was at 20i to 73i cm⁻¹, VASP's lay within 9 cm⁻¹ of it."}, "notes": ["Wavevectors q are in the reciprocal axes of the conventional cell. After ≡ comes the shortest equivalent one."], "caution": "The crystal's structure or ground state is in some doubt; see the notes after the results.", "structure": {"cell": {"a": 3.033, "b": 12.036, "c": 7.933}, "sites": [["Zn", "4a", 0, 0, 0], ["In", "4c", 0, 0.2834, 0.25], ["F", "4c", 0, 0.9673, 0.25], ["F", "8f", 0, 0.3876, 0.514]], "relaxed_in": "r²SCAN+rVV10", "starting_structure": "a calculated one from the Alexandria database"}, "values": {"conductivity_W_per_m_K": null}, "ground_state": {"method": "r²SCAN+rVV10", "program": "our DFT code", "energy_above_hull_meV_per_atom": 62, "magnetic_order": "none"}, "notes_on_the_results": {"notes": ["No conductivity was calculated, since the Boltzmann equation needs every phonon to be real.", "There are imaginary modes at 2 of the 12 wavevectors that were calculated. The lowest calculated mode is 29i cm⁻¹ at the zone-boundary point q = (1, 0, 0) ≡ (0, 1, 0). It has 37% of its kinetic energy on In, 35% on Zn and 29% on F, and moves the atoms mostly along a. So the crystal would distort at 0 K, unless zero-point motion prevents it. Heat can make such a structure stable, which harmonic phonons can't show. The interpolation between the waves goes down to 132i cm⁻¹, which may be its own error.", "The remaining notes are on the crystal's structure and ground state.", "In r²SCAN+rVV10, a gap as narrow as this crystal's is often half the real one, or less."]}, "run_times": {"this_property": ["Our DFT code, r²SCAN+rVV10 single point, 87 runs: from 15 s (10 atoms, 576 k-points) to 2.5 min (60 atoms, 96 k-points) on 16 vCPUs (AMD EPYC), summing to 91 min.", "Our DFT code, r²SCAN DFPT permittivity and Born charges with their ground state (10 atoms, 270 k-points, 3,430-point k-mesh for the density and further k-points of its own for the field's response): 53 s on 16 vCPUs (AMD EPYC).", "phonopy, phonon spectrum and thermal properties from given force constants (10 atoms): 3 s on 4 vCPUs (AMD EPYC).", "phonopy, phonon density of states from given force constants (10 atoms): 2 s on 4 vCPUs (AMD EPYC).", "Together these used 24 vCPU-hours."]}}